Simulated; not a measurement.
{"formula": "Zr3TiAl8", "space_group": "R3m", "property": "orbital make-up of the electronic states", "method": {"name": "r²SCAN, with Löwdin's projections of the states", "program": "our DFT code", "known_error": "In our tests on 61 crystals, our DFT code and VASP agreed within 0.05 eV on a centre and 1 point on a share nine times in ten, but another choice of orbitals often changes a share by 10 to 60% of itself, and typically moves a centre by 0.1 eV, or by 0.3 for an early metal's d and 0.7 for a metal's p."}, "notes": ["Our DFT code projects the states on free atoms' orbitals, made orthogonal by Löwdin's method, and our own script averages over energy, so counts and shares are approximate.", "A shell's centre is the mean energy of the middle 80% of its filled states, over all its element's atoms, and its marks are the means around their 10% and 90% points. Its count includes its share of the bonds, so a formally empty shell has one too.", "Energies are from the Fermi level, and states are counted down to −17 eV. A shell may have gaps between its marks, so its centre is a mean and needn't be a level. Weight in a distant band can pull a mark far out, and the centre too.", "Densities of states are of both spins, and are converged to about 5%, except beside narrow peaks and in dips. Those at the Fermi level are averaged over about 0.1 eV, so beside a steep edge they take in its tail.", "The rest of the states lies in shells that aren't named, such as most elements' outer s, or in no orbital, as between the atoms. Most metals' empty p shells aren't projected on, so their neighbours' counts and shares take in part of that weight."], "structure": {"cell": {"a": 5.263, "c": 25.773}, "sites": [["Zr", "3a", 0, 0, 0], ["Zr", "3a", 0, 0, 0.1262], ["Zr", "3a", 0, 0, 0.5021], ["Ti", "3a", 0, 0, 0.6257], ["Al", "3a", 0, 0, 0.3132], ["Al", "3a", 0, 0, 0.8136], ["Al", "9b", 0.1665, 0.8335, 0.8974], ["Al", "9b", 0.167, 0.833, 0.3961]], "relaxed_in": "r²SCAN", "starting_structure": "a calculated one from the Alexandria database"}, "values": {"filled_shells": {"Zr 4d": {"electrons_per_atom": 3.2, "centre_eV": -1.8, "lower_mark_eV": -4.9, "upper_mark_eV": -0.3}, "Ti 3d": {"electrons_per_atom": 2.9, "centre_eV": -1.25, "lower_mark_eV": -3.6, "upper_mark_eV": -0.2}, "Al 3p": {"electrons_per_atom": 2.3, "centre_eV": -3.83, "lower_mark_eV": -8.1, "upper_mark_eV": -1.2}}, "states_at_the_fermi_level_per_eV_per_atom": 0.21, "mean_states_per_eV_per_atom_in_ranges_from_the_fermi_level": {"−1.5 to 0 eV": 0.59, "−0.3 to 0 eV": 0.48, "0 to 0.3 eV": 0.2, "0 to 1.5 eV": 0.58}, "shares_at_the_fermi_level_percent": {"Zr 4d": 59, "Ti 3d": 27, "Al 3p": 7, "the rest": 7}, "states_at_the_fermi_level_per_eV_per_atom_of_its_element": {"Zr 4d": 0.49, "Ti 3d": 0.68, "Al 3p": 0.023}}, "ground_state": {"method": "r²SCAN", "program": "our DFT code", "energy_above_hull_meV_per_atom": 28, "magnetic_order": "none"}, "notes_on_the_results": {"notes": ["Within 1.5 eV of the Fermi level the density of states, per eV and atom and averaged over about 0.1 eV, is highest (0.91) at +1.10 eV. Within 1.5 eV of the Fermi level it is lowest (0.15) at +0.10 eV."]}, "run_times": {"this_property": ["Our DFT code, r²SCAN single point with density of states (12 atoms, 8×8×8 k-mesh, 15×15×15 k-mesh for the density of states): 47 s on 16 vCPUs (AMD EPYC)."]}}